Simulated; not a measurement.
{"material": "amorphous Al₃₉Zn₃₅In₂₆ oxide", "family": "amorphous oxide semiconductors", "design": {"base": "In", "second": "Al", "second_percent": 39, "third": "Zn", "third_percent": 35, "fourth": null, "fourth_percent": 0}, "nominal_atomic_percent": {"Al": 16.77, "In": 11.18, "O": 56.99, "Zn": 15.05}, "method": "One cell of this glass, which learned potentials quenched from the melt and DFT then relaxed. One cell's values scatter about the glass's. Springs kept the hot anions from pairing. So fast a quench leaves more disorder than a real glass has, and the composition may really crystallise or unmix. VASP then calculated the cells in r²SCAN+rVV10 at one k-point, without spin. A learned potential proposes how the ions follow a strain or a field, and directions in which it slides are pinned. That can leave one cell's modulus a fifth too high. The moduli are Voigt's averages, an upper bound. Neighbours are counted within 1.32 times the cation's usual distance to its three nearest anions, and their means are over the cations. The mean bond length averages each kind of bond's median. The formation energy is from the elements' crystals and molecules, with no correction. The electrons' responses are plain r²SCAN's. The spectrum is of independent electrons on a finer mesh, with the empty bands raised by HSE06's shift. Tauc's line is fitted where α is 30,000 to 200,000 per cm, and no gap is given where it ends well below the cells' lowest transitions. The index is at 633 nm, from ε∞ in a finite field, with that spectrum's dispersion.", "check_against_measurements": {"summary": "Against measurements on dense films and bulk glasses of oxides and oxynitrides, this method's mean error, and its root-mean-square error in a change, were: density 1% low and 5% (45 cases); Young's modulus 18% low and 21% (29 cases); index 1% high and 3% (34 cases); dielectric constant κ 3% low and 37% (76 cases); Tauc gap 13% low and 23% (31 cases, and 1 with no value). Over amorphous materials of all sorts, they were 1% high and 2% for 50 bond lengths, and 1% high and 13% for 53 coordination numbers. No formation energy or thermal conductivity was compared.", "properties": {"density": {"bar": "met", "least_change_taken_as_resolved": "12%"}, "Young's modulus": {"bar": "missed, with an error in a change of 21% (23% among films), against a bar of 11% and 64% for predicting no change", "least_change_taken_as_resolved": "26%"}, "refractive index": {"bar": "missed, with an error in a change of 4.1% among films, against a bar of 3.5% and 19% for predicting no change", "least_change_taken_as_resolved": "7%"}, "dielectric constant κ": {"bar": "missed, with an error in a change of 37% (45% among films), against a bar of 15% and 90% for predicting no change", "least_change_taken_as_resolved": "57%"}, "mean bond length": {"bar": "missed, with an error in a change of 2.7% among films, against a bar of 2% and 22% for predicting no change", "least_change_taken_as_resolved": "4%"}, "mean coordination number": {"bar": "missed, with an error in a change of 13% (15% among films), against a bar of 10% and 69% for predicting no change", "least_change_taken_as_resolved": "17%"}}}, "atoms_in_the_cell": {"Al": 17, "In": 11, "O": 57, "Zn": 15}, "density_g_per_cm3": 4.861, "youngs_modulus_gpa": 106.282, "mean_coordination": 4.372, "mean_bond_length_angstrom": 1.946, "formation_energy_ev_per_atom": -2.32, "bulk_modulus_gpa": 100.673, "shear_modulus_gpa": 40.135, "failures": [], "structure_from_the_learned_potential": {"cubic_cell_side_angstrom": 10.744, "positions_angstrom": {"Al": [[2.732, 7.694, 7.276], [10.117, 8.118, 0.035], [9.271, 1.618, 8.022], [7.146, 7.814, 10.191], [9.534, 4.458, 4.214], [2.955, 9.343, 9.888], [1.916, 6.36, 10.115], [2.95, 4.584, 2.058], [5.472, 5.036, 0.531], [9.61, 1.337, 4.902], [3.029, 2.469, 7.568], [1.842, 0.451, 5.48], [1.672, 3.595, 10.437], [7.501, 9.923, 4.117], [9.157, 7.446, 7.967], [5.777, 3.145, 8.656], [9.892, 4.551, 9.017]], "In": [[3.85, 1.373, 10.673], [2.35, 5.038, 5.014], [8.285, 5.411, 1.229], [6.274, 8.247, 6.806], [6.473, 1.798, 6.062], [5.935, 5.107, 3.93], [6.481, 0.068, 9.155], [0.24, 9.603, 7.568], [6.391, 2.076, 2.596], [0.336, 0.629, 10.69], [2.34, 1.691, 2.765]], "O": [[10.192, 7.887, 3.436], [6.808, 9.461, 10.638], [2.986, 0.35, 4.163], [9.139, 5.738, 7.961], [2.619, 2.565, 9.28], [0.175, 2.669, 0.29], [10.632, 0.56, 8.582], [7.252, 9.328, 2.509], [4.666, 1.048, 1.928], [4.173, 8.516, 6.557], [4.621, 5.152, 2.069], [9.726, 8.187, 6.512], [0.21, 4.808, 5.144], [7.554, 8.065, 8.483], [4.381, 8.467, 3.019], [2.045, 7.099, 5.755], [8.609, 7.269, 0.268], [2.597, 5.074, 0.369], [9.119, 10.608, 4.098], [6.274, 0.448, 4.304], [10.281, 8.24, 9.064], [9.952, 9.725, 0.776], [2.143, 8.985, 8.334], [0.532, 1.62, 5.367], [0.774, 4.962, 9.529], [4.347, 10.312, 9.353], [7.162, 3.273, 7.579], [6.09, 10.524, 7.125], [10.069, 3.16, 7.96], [9.249, 2.74, 3.882], [7.157, 6.4, 2.805], [4.773, 2.444, 7.398], [2.881, 6.428, 8.477], [8.121, 1.496, 1.522], [7.228, 8.46, 5.038], [8.637, 1.282, 6.382], [0.658, 7.095, 0.543], [6.141, 3.111, 4.367], [5.782, 1.934, 9.959], [9.833, 5.003, 2.539], [3.063, 7.809, 10.716], [6.065, 6.191, 7.161], [6.025, 6.724, 0.26], [2.762, 2.832, 1.088], [2.691, 0.851, 6.947], [1.084, 9.664, 5.675], [8.7, 4.284, 10.277], [8.23, 1.193, 9.356], [0.471, 0.81, 2.326], [8.149, 5.301, 4.983], [2.249, 10.626, 0.122], [5.194, 4.511, 9.598], [2.339, 3.76, 6.672], [4.334, 5.838, 4.942], [6.695, 3.888, 1.241], [2.224, 6.146, 2.862], [2.561, 3.611, 3.498]], "Zn": [[4.103, 10.403, 7.34], [9.924, 2.365, 2.037], [3.177, 7.477, 1.819], [4.633, 5.789, 8.27], [3.811, 7.656, 4.705], [4.628, 10.41, 3.335], [7.639, 5.027, 6.892], [0.464, 3.374, 6.449], [0.362, 7.895, 5.154], [7.785, 2.622, 10.633], [8.04, 10.341, 1.097], [6.09, 7.87, 2.093], [10.365, 9.814, 2.818], [8.427, 7.162, 4.193], [0.38, 6.461, 2.382]]}}, "structure_relaxed_by_dft": {"cubic_cell_side_angstrom": 10.728, "positions_angstrom": {"Al": [[2.721, 7.681, 7.263], [10.105, 8.107, 0.035], [9.263, 1.606, 8.021], [7.125, 7.805, 10.181], [9.5, 4.443, 4.213], [2.95, 9.334, 9.872], [1.922, 6.354, 10.094], [2.949, 4.573, 2.063], [5.44, 5.027, 0.531], [9.588, 1.323, 4.9], [3.024, 2.467, 7.551], [1.838, 0.448, 5.461], [1.69, 3.596, 10.423], [7.483, 9.908, 4.11], [9.138, 7.446, 7.953], [5.767, 3.142, 8.642], [9.89, 4.545, 9.011]], "In": [[3.856, 1.369, 10.66], [2.335, 5.038, 5.002], [8.259, 5.401, 1.222], [6.268, 8.243, 6.795], [6.463, 1.802, 6.05], [5.938, 5.118, 3.96], [6.476, 0.057, 9.134], [0.24, 9.599, 7.55], [6.395, 2.082, 2.601], [0.328, 0.64, 10.682], [2.334, 1.683, 2.75]], "O": [[10.178, 7.868, 3.417], [6.778, 9.447, 10.633], [2.982, 0.342, 4.147], [9.14, 5.737, 7.961], [2.625, 2.558, 9.265], [0.197, 2.683, 0.304], [10.64, 0.573, 8.572], [7.241, 9.32, 2.501], [4.679, 1.044, 1.917], [4.168, 8.493, 6.551], [4.618, 5.147, 2.089], [9.687, 8.183, 6.488], [0.196, 4.797, 5.134], [7.539, 8.066, 8.476], [4.368, 8.447, 3.011], [2.03, 7.082, 5.749], [8.595, 7.257, 0.262], [2.616, 5.078, 0.372], [9.103, 10.578, 4.101], [6.265, 0.456, 4.294], [10.264, 8.241, 9.046], [9.937, 9.711, 0.771], [2.137, 8.976, 8.319], [0.528, 1.616, 5.35], [0.787, 4.956, 9.518], [4.345, 10.293, 9.33], [7.164, 3.257, 7.582], [6.085, 10.507, 7.103], [10.051, 3.154, 7.956], [9.2, 2.727, 3.894], [7.153, 6.388, 2.796], [4.769, 2.445, 7.376], [2.877, 6.419, 8.465], [8.123, 1.506, 1.524], [7.192, 8.438, 5.012], [8.626, 1.264, 6.387], [0.662, 7.08, 0.539], [6.129, 3.115, 4.371], [5.787, 1.928, 9.938], [9.805, 4.959, 2.53], [3.063, 7.8, 10.694], [6.077, 6.184, 7.135], [6.005, 6.713, 0.259], [2.78, 2.841, 1.09], [2.681, 0.852, 6.929], [1.086, 9.643, 5.662], [8.694, 4.277, 10.264], [8.237, 1.156, 9.36], [0.464, 0.813, 2.323], [8.124, 5.293, 4.979], [2.246, 10.617, 0.124], [5.182, 4.507, 9.577], [2.33, 3.759, 6.661], [4.32, 5.826, 4.957], [6.674, 3.878, 1.231], [2.214, 6.132, 2.867], [2.531, 3.601, 3.496]], "Zn": [[4.094, 10.384, 7.316], [9.916, 2.394, 2.043], [3.174, 7.45, 1.81], [4.629, 5.78, 8.227], [3.8, 7.645, 4.696], [4.627, 10.387, 3.325], [7.646, 5.011, 6.9], [0.457, 3.364, 6.44], [0.351, 7.878, 5.139], [7.772, 2.614, 10.613], [8.028, 10.34, 1.088], [6.083, 7.858, 2.088], [10.344, 9.796, 2.806], [8.415, 7.16, 4.18], [0.373, 6.423, 2.37]]}}, "run_times": ["melt and quench on the learned potential PET-MAD-S 1.6, 6 runs (100 atoms): 3,925 to 9,068 s each on 4 vCPUs (AMD EPYC, Intel Xeon).", "r²SCAN+rVV10 relaxation in VASP, 6 runs (100 atoms): 503 to 1,659 s each on 16 vCPUs (AMD EPYC, Intel Xeon).", "r²SCAN response to a field in VASP, 4 runs (100 atoms): 1,239 to 2,179 s each on 16 vCPUs (AMD EPYC, Intel Xeon).", "r²SCAN+rVV10 force constants in VASP, 4 runs (100 atoms): 1,021 to 1,356 s each on 16 vCPUs (Intel Xeon).", "r²SCAN+rVV10 elastic constants in VASP, 6 runs (100 atoms): 1,748 to 3,411 s each on 16 vCPUs (AMD EPYC, Intel Xeon).", "HSE06 levels in VASP, 4 runs (100 atoms): 156 to 264 s each on 16 vCPUs (AMD EPYC, Intel Xeon).", "r²SCAN optical spectrum in VASP, 4 runs (100 atoms): 1,050 to 2,049 s each on 16 vCPUs (AMD EPYC, Intel Xeon)."]}